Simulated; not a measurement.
{"formula": "KGeBr3", "space_group": "P2_1/m", "property": "band gap", "method": {"name": "HSE06, without phonons or spin–orbit coupling, but for the values that name the coupling", "program": "dft", "known_error": "In our tests on 31 oxides and halides of Zn, Cd, Ga, In, Ge, Sn or Sb, HSE06's gap was nearly always narrower than the measured one, by 0.55 eV on average."}, "notes": ["HSE06's band edges were sought on its k-mesh, at points where the ground state's bands lie at or near their edges, and where its own levels pointed to a narrower gap. So a place that symmetry doesn't fix is usually taken from those bands, and is only rough.", "If this is a halide perovskite, its gap with the coupling is far too narrow: in our tests by 0.5 eV with germanium, and in static cubic cells by 1.1 to 2.1 with tin and 1.5 with lead.", "Coordinates of k are in the reciprocal axes of the conventional cell."], "values": {"band_gap_eV": 3.8, "gap_type": "indirect", "valence_top_at": "near k = (0.48, 0.25, −0.42)", "conduction_bottom_at": "zone-boundary point k = (0.5, 0, 0)", "least_direct_gap_eV": 3.89, "least_direct_gap_at": "near k = (0.5, 0.02, −0.17)", "band_gap_with_spin_orbit_eV": 3.77}, "structure": {"cell": {"a": 5.921, "b": 7.289, "c": 7.709, "beta": 105.79}, "sites": [["K", "2e", 0.1814, 0.25, 0.2981], ["Ge", "2e", 0.4328, 0.25, 0.8958], ["Br", "2e", 0.8451, 0.25, 0.8747], ["Br", "4f", 0.3074, 0.5042, 0.6749]], "relaxed_in": "r²SCAN+rVV10", "starting_structure": "a calculated one from the Materials Project"}, "ground_state": {"method": "r²SCAN+rVV10", "program": "dft", "energy_above_hull_meV_per_atom": 0, "band_gap_eV": 3.28, "magnetic_order": "none"}, "notes_on_the_results": {"notes": ["The gap with spin–orbit coupling is HSE06's, less the 0.03 eV that the coupling takes from the gap in r²SCAN on this structure."]}, "run_times": {"this_property": ["HSE06 single point with band energies (10 atoms, 20 k-points, bands at 8 k-points): 13 s on 16 vCPUs (AMD EPYC).", "r²SCAN single point, 2 runs (10 atoms): 11 s (36 k-points) and 18 s (120 k-points) on 4 vCPUs (Intel Xeon).", "r²SCAN single point with band energies (10 atoms, 36 k-points, bands at 77 k-points): 14 s on 16 vCPUs (Intel Xeon).", "r²SCAN single point with band energies, 2 runs (10 atoms, 36 k-points): 14 s (bands at 31 k-points) and 14 s (bands at 25 k-points) on 4 vCPUs (Intel Xeon).", "r²SCAN+SOC single point with band energies (10 atoms, 36 k-points, with a search for the band edges over many further k-points): 16 s on 16 vCPUs (Intel Xeon).", "Together these used 15 vCPU-minutes.", "Of these, the runs added for a study of the band edges with spin–orbit coupling (methods run: r²SCAN, r²SCAN+SOC) used 12 vCPU-minutes.", "A calculation may also rest on runs that weren't added for it."]}}